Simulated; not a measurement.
{"formula": "Ba3InHf2O9", "space_group": "P-3m1", "property": "Bader charges", "method": {"name": "r²SCAN, with Bader's analysis of the density", "program": "our DFT code", "known_error": "In our tests on over 100 crystals, our DFT code's and VASP's mean charges of an element differed by 0.01 e in the median, and by about 0.3 e at most, in perchlorates, where our DFT code's match a calculation with all the electrons."}, "notes": ["Sites are numbered by element in the order of the structure's list, and are given only where an element's atoms differ by 0.05 e or more.", "A Bader charge is not an oxidation state: in a salt it's usually smaller, and in an alloy it also counts how the atoms share the space.", "Our own script averages the atoms' charges, and gives any maximum of the density on a bond between two like atoms of a non-metal or metalloid to those atoms.", "Electrons between the atoms, as in an electride, count as an atom's unless the density has a maximum there.", "The values leave out spin–orbit coupling.", "The remaining notes are on the crystal's structure and ground state.", "r²SCAN can give a metal moments that are too large, or that the real one lacks, and can choose the wrong order."], "caution": "The crystal's structure or ground state is in some doubt; see the notes after the results.", "structure": {"cell": {"a": 5.94, "c": 7.296}, "sites": [["Ba", "1a", 0, 0, 0], ["Ba", "2d", "1/3", "2/3", 0.3387], ["In", "1b", 0, 0, 0.5], ["Hf", "2d", "1/3", "2/3", 0.8348], ["O", "3e", 0.5, 0, 0], ["O", "6i", 0.1701, 0.8299, 0.6719]], "relaxed_in": "r²SCAN", "starting_structure": "a calculated one from the Alexandria database"}, "values": {"mean_charges_e": {"Ba": 1.59, "In": 1.98, "Hf": 2.67, "O": -1.34}, "charges_of_unlike_sites_e": {"O1": -1.38, "O2": -1.33}, "mean_basin_volumes_Å3": {"Ba": 22.6, "In": 11.0, "Hf": 9.7, "O": 13.8}}, "ground_state": {"method": "r²SCAN", "program": "our DFT code", "energy_above_hull_meV_per_atom": 45, "magnetic_order": "ferromagnetic", "kind_of_order_is_decided_in_this_method": false}, "notes_on_the_results": {"notes": ["The remaining notes are on the crystal's structure and ground state.", "The magnetic order is undecided, since the lowest states are too close to rank with confidence.", "The ground state's Fermi level lies about 0.2 eV below a gap of about 5.0 eV, with 1 hole between them for every 15 atoms. The crystal's carriers and moments are those of holes in its anions' p bands. A functional without exact exchange spreads such holes too far, and so can a hybrid on the same symmetric structure. A real crystal would probably trap them, on single anions or in bonds between two, and not be a magnetic metal."]}, "run_times": {"this_property": ["Our DFT code, r²SCAN single point with Bader charges (15 atoms, 525 k-points, spin-polarised): 38 s on 16 vCPUs (AMD EPYC)."]}}